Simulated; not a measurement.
{"formula": "Bi10Se3", "space_group": "R-3m", "property": "orbital make-up of the electronic states", "method": {"name": "r²SCAN+rVV10, with Löwdin's projections of the states", "program": "our DFT code", "known_error": "In our tests on 61 crystals, our DFT code and VASP agreed within 0.05 eV on a centre and 1 point on a share nine times in ten, but another choice of orbitals often changes a share by 10 to 60% of itself, and typically moves a centre by 0.1 eV, or by 0.3 for an early metal's d and 0.7 for a metal's p."}, "notes": ["Our DFT code projects the states on free atoms' orbitals, made orthogonal by Löwdin's method, and our own script averages over energy, so counts and shares are approximate.", "A shell's centre is the mean energy of the middle 80% of its filled states, over all its element's atoms, and its marks are the means around their 10% and 90% points. Its count includes its share of the bonds, so a formally empty shell has one too.", "Energies are from the Fermi level, and states are counted down to −17 eV. A shell may have gaps between its marks, so its centre is a mean and needn't be a level. Weight in a distant band can pull a mark far out, and the centre too.", "Densities of states are of both spins, and are converged to about 5%, except beside narrow peaks and in dips. Those at the Fermi level are averaged over about 0.1 eV, so beside a steep edge they take in its tail.", "The rest of the states lies in shells that aren't named, such as most elements' outer s, or in no orbital, as between the atoms.", "These states are calculated without spin–orbit coupling, which would split Bi 6p and Se 4p."], "caution": "The crystal's structure or ground state is in some doubt; see the notes after the results.", "structure": {"cell": {"a": 4.392, "c": 76.649}, "sites": [["Bi", "6c", 0, 0, 0.0728], ["Bi", "6c", 0, 0, 0.1499], ["Bi", "6c", 0, 0, 0.2387], ["Bi", "6c", 0, 0, 0.3103], ["Bi", "6c", 0, 0, 0.4615], ["Se", "3a", 0, 0, 0], ["Se", "6c", 0, 0, 0.3752]], "relaxed_in": "r²SCAN+rVV10", "starting_structure": "a calculated one, made by putting other elements into a structure from the Materials Project or the Crystallography Open Database and relaxing it with the learned potential PET-OMat"}, "values": {"filled_shells": {"Bi 6s": {"electrons_per_atom": 1.9, "centre_eV": -10.89, "lower_mark_eV": -12.9, "upper_mark_eV": -6.3}, "Bi 6p": {"electrons_per_atom": 2.9, "centre_eV": -2.83, "lower_mark_eV": null, "upper_mark_eV": -0.9}, "Se 4p": {"electrons_per_atom": 4.5, "centre_eV": -3.42, "lower_mark_eV": -6.0, "upper_mark_eV": -1.7}}, "states_at_the_fermi_level_per_eV_per_atom": 0.072, "mean_states_per_eV_per_atom_in_ranges_from_the_fermi_level": {"−1.5 to 0 eV": 0.43, "−0.3 to 0 eV": 0.13, "0 to 0.3 eV": 0.16, "0 to 1.5 eV": 0.45}, "shares_at_the_fermi_level_percent": {"Bi 6p": 79, "Se 4p": 8, "Bi 6s": 8, "the rest": 5}, "states_at_the_fermi_level_per_eV_per_atom_of_its_element": {"Bi 6s": 0.007, "Bi 6p": 0.074, "Se 4p": 0.025}}, "ground_state": {"method": "r²SCAN+rVV10", "program": "our DFT code", "energy_above_hull_meV_per_atom": 8, "magnetic_order": "none"}, "notes_on_the_results": {"notes": ["Part of Bi 6p lies far down, among the s bands, which pull its lower mark down to −7.8 eV, so that isn't given as a value.", "Within 1.5 eV of the Fermi level the density of states, per eV and atom and averaged over about 0.1 eV, is highest (0.76) at −1.45 eV. Within 1.5 eV of the Fermi level it is lowest (0.070) at +0.05 eV.", "The remaining notes are on the crystal's structure and ground state.", "The ground state's bands, in r²SCAN+rVV10, touch or overlap only slightly, and that functional can close a real gap.", "Spin–orbit coupling takes the ground state's density of states at the Fermi level from 0.07 to 0.11 per eV per atom."]}, "run_times": {"this_property": ["Our DFT code, r²SCAN+rVV10 single point with density of states (13 atoms, 9×9×9 k-mesh, 17×17×17 k-mesh for the density of states): 2.0 min on 16 vCPUs (AMD EPYC)."]}}